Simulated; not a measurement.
{"formula": "Cs2CoPd2S4", "space_group": "Fmmm", "property": "band gap", "method": {"name": "HSE06, without phonons or spin–orbit coupling", "program": "dft", "known_error": "In our tests on 44 magnetic insulators of 3d metals, HSE06 missed the measured gap, mostly an edge of absorption, by 0.7 eV on average, and was usually too wide."}, "notes": ["Whether the gap is direct is judged in the zone of the magnetic cell, which is 4 times as large as the crystal's primitive cell and folds its bands.", "HSE06 can open a false gap in a magnetic chalcogenide, pnictide or intermetallic compound of V, Cr, Fe, Co or Ni that is really a metal, or make a real gap far too wide: in one of our tests three times the measured one.", "The remaining notes are on the crystal's structure and ground state.", "r²SCAN's large moments can open a gap in a chalcogenide or pnictide of Fe, Co or Ni that is really a metal, as FeSe is, though a real gap may also be over twice as wide.", "r²SCAN+rVV10 can choose the wrong magnetic order, or give one to a crystal that really has none."], "caution": "The crystal's structure or ground state is in some doubt; see the notes after the results.", "structure": {"cell": {"a": 6.29, "b": 10.192, "c": 14.27}, "sites": [["Cs", "8i", 0, 0, 0.3366], ["Co", "4a", 0, 0, 0], ["Pd", "8e", 0.25, 0.25, 0], ["S", "16m", 0, 0.1607, 0.1052]], "relaxed_in": "r²SCAN+rVV10", "starting_structure": "a calculated one, made by putting other elements into a structure from the Materials Project or the Crystallography Open Database and relaxing it with the learned potential PET-OMat"}, "values": {"band_gap_eV": 2.07, "gap_type": "indirect", "least_direct_gap_eV": 2.11}, "ground_state": {"method": "r²SCAN+rVV10", "program": "dft", "energy_above_hull_meV_per_atom": 19, "band_gap_eV": 0.86, "magnetic_order": "antiferromagnetic"}, "notes_on_the_results": {"notes": ["The remaining notes are on the crystal's structure and ground state.", "In its magnetic order, a distortion strains the crystal by up to 1.1% and shifts atoms by up to 0.02 Å, which is averaged out in the structure that is given."]}, "run_times": {"this_property": ["HSE06 single point with band energies (36 atoms, 8 k-points, bands at 6 k-points, spin-polarised): 1.9 min on 32 vCPUs (AMD EPYC)."]}}